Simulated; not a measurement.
{"formula": "AgSO3F", "space_group": "C2/m", "property": "orbital make-up of the electronic states", "method": {"name": "r²SCAN+rVV10, with Löwdin's projections of the states", "program": "our DFT code", "known_error": "In our tests on 61 crystals, our DFT code and VASP agreed within 0.05 eV on a centre and 1 point on a share nine times in ten, but another choice of orbitals often changes a share by 10 to 60% of itself, and typically moves a centre by 0.1 eV, or by 0.3 for an early metal's d and 0.7 for a metal's p."}, "notes": ["Our DFT code projects the states on free atoms' orbitals, made orthogonal by Löwdin's method, and our own script averages over energy, so counts and shares are approximate.", "A shell's centre is the mean energy of the middle 80% of its filled states, over all its element's atoms, and its marks are the means around their 10% and 90% points. Its count includes its share of the bonds, so a formally empty shell has one too.", "What a shell has below the lowest energy that is counted, as in the 2s bands of N, O and F, is left out, so its count can be short.", "Energies are from the valence-band top, and states are counted down to −12 eV. A shell may have gaps between its marks, so its centre is a mean and needn't be a level. Weight in a distant band can pull a mark far out, and the centre too.", "The shares of the highest filled and the lowest empty state are means over any states that are degenerate with them. Those within 0.3 eV can differ, since a flatter band nearby can outweigh that state.", "The remaining notes are on the crystal's structure and ground state.", "r²SCAN+rVV10 puts Cu's and Ag's filled d levels too high, so such a compound's gap is typically 0.8 to 1.5 eV too narrow, and can close."], "caution": "Some of these results are doubtful; see the notes after them.", "structure": {"cell": {"a": 9.237, "b": 7.799, "c": 4.599, "beta": 99.46}, "sites": [["Ag", "4g", 0, 0.2517, 0], ["S", "4i", 0.273, 0, 0.3669], ["O", "4i", 0.116, 0, 0.2631], ["O", "8j", 0.1532, 0.3425, 0.6859], ["F", "4i", 0.2843, 0, 0.7172]], "relaxed_in": "r²SCAN+rVV10", "starting_structure": "a calculated one from the Open Quantum Materials Database"}, "values": {"filled_shells": {"Ag 4d": {"electrons_per_atom": 9.9, "centre_eV": -0.85, "lower_mark_eV": -2.5, "upper_mark_eV": -0.3}, "S 3p": {"electrons_per_atom": 1.3, "centre_eV": -7.2, "lower_mark_eV": -9.8, "upper_mark_eV": -3.8}, "O 2p": {"electrons_per_atom": 4.9, "centre_eV": -3.99, "lower_mark_eV": -7.6, "upper_mark_eV": -1.4}, "F 2p": {"electrons_per_atom": 5.4, "centre_eV": -6.04, "lower_mark_eV": -9.9, "upper_mark_eV": -3.5}}, "shares_within_0.3_eV_of_the_valence_band_top_percent": {"Ag 4d": 70, "O 2p": 28, "F 2p": 1, "the rest": 2}, "shares_within_0.3_eV_of_the_conduction_band_bottom_percent": {"F 2p": 3, "O 2p": 2, "Ag 4d": 1, "S 3p": 1, "the rest": 93}, "shares_of_the_highest_filled_state_percent": {"Ag 4d": 69, "O 2p": 28, "F 2p": 1, "the rest": 2}, "shares_of_the_lowest_empty_state_percent": {"F 2p": 2, "Ag 4d": 1, "O 2p": 1, "S 3p": 1, "the rest": 95}}, "ground_state": {"method": "r²SCAN+rVV10", "program": "our DFT code", "energy_above_hull_meV_per_atom": 20, "magnetic_order": "none"}, "notes_on_the_results": {"notes": ["The rest of the states lies in shells that aren't named, such as most elements' outer s, or in no orbital, as between the atoms. At the conduction-band bottom it is so large that the named shells are a poor description. Most metals' empty p shells aren't projected on, so their neighbours' counts and shares take in part of that weight.", "The remaining notes are on the crystal's structure and ground state.", "The crystal lies 20 meV per atom above another structure of this formula, one from the Materials Project in space group P2_1."]}, "run_times": {"this_property": ["Our DFT code, r²SCAN+rVV10 single point with density of states (12 atoms, 150 k-points, 1,200-point k-mesh for the density of states): 20 s on 16 vCPUs (AMD EPYC)."]}}